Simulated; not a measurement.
{"formula": "Ba2YTaO6", "space_group": "Fm-3m", "property": "point defect", "of": {"defect": "K on Ba's site"}, "method": {"name": "HSE06 supercell at one k-point, with the atoms held where r²SCAN left them after a search in PBEsol, and corrected for its size", "program": "VASP 6.6.1, with our DFT code for the band gap and the permittivities, and pydefect 0.10.1 for the correction", "known_error": "Only two deep acceptors' levels were checked, which were 0.06 and 0.13 eV deeper than measured; it binds localised holes less deeply than our study in r²SCAN, by up to 2 eV in the widest gaps."}, "notes": ["Charges from +1 to −1 were calculated, in a supercell of 60 atoms whose images lie 10.4 Å apart. There, at one mean-value k-point, away from Γ, VASP relaxed nine defect structures with PBEsol, and then, with r²SCAN, the best at each charge that the defect held. A relaxation stops, often at its first step in the second functional, once it is predicted to gain under 4 meV more in the first or 8 meV in the second, and that gain is counted. One that runs out of steps may have up to 50 meV left. The size correction (after Kumagai and Oba) uses a static permittivity of 44.", "This K has no valence electron left to give once the defect's charge is −1, so at +1 the further holes are on the host's atoms. Only the nearest neighbours are listed, so longer bonds may be left out.", "In such a compound of Ta, HSE06's gap may be too wide as well as too narrow, and the levels' depths err with it.", "The remaining notes are on the crystal's structure and ground state.", "In a wide-gap oxide of Ti, V, Nb, Ta, Mo or W, the gap in r²SCAN is typically 0 to 15% below the measured edge of absorption, by our tests."], "caution": "Some of these results are doubtful; see the notes after them.", "structure": {"cell": {"a": 8.458}, "sites": [["Ba", "8c", 0.25, 0.25, 0.25], ["Y", "4a", 0, 0, 0], ["Ta", "4b", 0.5, 0.5, 0.5], ["O", "24e", 0.2643, 0, 0]], "relaxed_in": "r²SCAN", "starting_structure": "a calculated one from the Materials Project"}, "values": {"host_band_gap_eV": 4.96, "stable_charges": null, "transition_levels": [{"charges": "+1/-1", "above_valence_band_eV": null, "below_conduction_band_eV": null}]}, "ground_state": {"method": "r²SCAN", "program": "our DFT code", "energy_above_hull_meV_per_atom": 0, "magnetic_order": "none"}, "notes_on_the_results": {"notes": ["The perfect crystal gains by a distortion that a defect or a carrier set off in another calculation, so it is probably unstable at 0 K, and these numbers are for the undistorted form.", "VASP then ran HSE06 on three of the defect's structures and on the perfect cell, with the atoms held. Those are the states that were stable in r²SCAN or might become so, and the hybrid hasn't tested any other charge. The valence-band top is the perfect cell's highest level, moved by r²SCAN's step from its k-point to the true top, and the gap of 5.0 eV is HSE06's by our DFT code. These values leave out spin–orbit coupling, which narrows the ground state's gap by 0.07 eV.", "The study in r²SCAN has these doubts. A hole traps itself beside it by 0.60 eV, and in the perfect crystal by 0.47 eV, so the defect hardly binds it, and the energy and levels at a charge of 0 aren't counted. The hybrid ran only on its structures, so a level beside a charge of 0 isn't settled here either.", "As the Fermi level rises through the gap, the defect's charge seems to go from +1 to −1. (+1/−1) isn't settled, and came out 0.50 eV above the valence-band top and 4.47 eV below the conduction-band bottom. It takes more than one electron at once (negative U), and there the charge 0 lies 0.11 eV higher.", "Counting from the valence-band top, the study from r²SCAN's energies, in the same gap, has (+1/0) unsettled at 0.24 eV; (0/−1) at 0.60 eV. That study's energy at a charge of 0 isn't plain r²SCAN's, whose self-interaction tends to spread a carrier. The trapped hole's energy is taken from its orbital, as calculated in the same structure without that carrier. Not all of that study's levels are settled.", "At a charge of −1, it has 12 O at 3.04 to 3.08 Å, 4 Y at 3.63 Å and 4 Ta at 3.66 Å, where Ba had 12 O at 2.99 Å, 4 Y at 3.66 Å and 4 Ta at 3.66 Å. At a charge of +1, it has 12 O at 2.69 to 3.24 Å, where Ba had 12 O at 2.99 Å, and 2 O atoms have moved 0.7 to 0.8 Å towards the defect's site, and two O have formed a bond of 1.52 Å.", "At a charge of +1, HSE06 leaves a force of 0.7 eV/Å, net of any in the perfect cell, on an atom, so that state might gain up to some tenths of an eV by relaxing. With self-interaction taken out, the study in r²SCAN traps a hole 0.60 eV from the valence-band top, at a charge of 0. Methods can differ by half an eV or more on such a carrier, even on one structure.", "Another form of this crystal is 1 meV per atom lower, so this one may be unstable to a distortion that this supercell can't hold."]}, "run_times": {"this_property": ["Our DFT code, HSE06 single point (10 atoms, 4×4×4 k-mesh): 15 s on 16 vCPUs (AMD EPYC).", "Our DFT code, r²SCAN single point with band energies (10 atoms, 5×5×5 k-mesh, bands at 4 k-points): 6 s on 4 vCPUs (AMD EPYC).", "Our DFT code, r²SCAN DFPT Γ-point phonons, permittivity and Born charges with their ground state (10 atoms, 4×4×4 k-mesh, further k-points of its own for the field's response): 40 s on 4 vCPUs (Intel Xeon).", "pydefect, finite-size charge corrections, 17 runs: 2 to 3 s each on 4 vCPUs, summing to 37 s.", "Its runs, timed or not, include those on the perfect crystal, and the semilocal search for the defect's structures."]}}